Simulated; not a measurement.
{"formula": "CsRb(IO3)2", "space_group": "Pm", "property": "relaxed structure and formation energy", "method": {"name": "r²SCAN", "program": "our DFT code", "known_error": "On oxides and halides in our tests, it missed measured formation enthalpies by 0.07 eV per atom and volumes by 1% on average. Its competing phases and elements may have used any of our builds. Put on one zero, their energies agreed within 0.13 meV per atom in nine of ten, but about one magnetic run in fifty ended in another state."}, "notes": ["A learned potential took the relaxation's first steps, and DFT finished it. No distortion of lower symmetry was looked for, except any that an order of spins or orbitals brings, so the crystal may be unstable against one.", "The values with spin–orbit coupling rest on a further run, with no atom moved. All the others leave it out. In our tests on six compounds, our DFT code and VASP differed by 0.01 eV per atom on average in the coupling's effect on the formation energy.", "The hull is built from a list of measured and predicted phases of these elements, in the same method. Most of those were relaxed by a learned potential and then loosely by DFT, which in a few left the potential's cell as it was.", "A label such as I1 counts that element's sites, in the structure's order.", "The formation energy is relative to bcc Cs, bcc Rb, solid I₂ and O₂ molecules.", "Our list of phases has no other structure of this formula, so none was compared.", "The gap in r²SCAN is typically 20 to 30% too narrow, by our tests."], "values": {"formation_energy_eV_per_atom": -1.01, "energy_above_hull_meV_per_atom": 3, "cohesive_energy_eV_per_atom": 3.11, "band_gap_eV": 3.29, "gap_is_direct": true, "least_direct_gap_eV": 3.29, "density_g_per_cm3": 4.79, "volume_Å3_per_atom": 19.69, "magnetic_order": "none", "formation_energy_with_spin_orbit_eV_per_atom": -0.997, "band_gap_with_spin_orbit_eV": 3.21, "least_direct_gap_with_spin_orbit_eV": 3.21, "dimensions_of_bonding": 3, "is_polar": true, "nearest_neighbours_Å": {"I–O": 1.81, "Rb–O": 3.11, "Cs–O": 3.21}, "neighbours": {"Cs": "12 O at 3.21 to 3.41 Å [distorted CsO₁₂ cuboctahedron]", "Rb": "12 O at 3.11 to 3.49 Å [distorted RbO₁₂ cuboctahedron]", "I1 and I2": "3 O at 1.81 to 1.82 Å [IO₃ trigonal pyramid]", "O1, O3 and O4": "1 I at 1.81 to 1.82 Å, 2 Cs at 3.21 to 3.41 Å and 2 Rb at 3.16 to 3.44 Å", "O2": "1 I at 1.82 Å, 2 Rb at 3.11 and 3.49 Å and 2 Cs at 3.29 Å"}, "lowest_mixture_of_other_formulas": [{"formula": "CsIO3", "space_group": "Pmn2_1", "share_of_atoms": 0.5, "formation_energy_eV_per_atom": -1.02, "structure_is_from": "the Materials Project"}, {"formula": "RbIO3", "space_group": "R3m", "share_of_atoms": 0.5, "formation_energy_eV_per_atom": -1.006, "structure_is_from": "the Materials Project"}], "energy_above_that_mixture_meV_per_atom": 3}, "structure": {"cell": {"a": 4.601, "b": 6.536, "c": 6.546, "beta": 90.66}, "sites": [["Cs", "1a", 0, 0, 0], ["Rb", "1b", 0.01, 0.5, 0.4919], ["I", "1a", 0.4836, 0, 0.4845], ["I", "1b", 0.5243, 0.5, 0.9802], ["O", "1a", 0.0921, 0, 0.5153], ["O", "1b", 0.9154, 0.5, 0.0204], ["O", "2c", 0.4899, 0.2889, 0.8019], ["O", "2c", 0.518, 0.2143, 0.3098]], "relaxed_in": "r²SCAN", "before_relaxation": {"source": "a calculated one from the Open Quantum Materials Database", "space_group": "Pm", "cell": {"a": 4.547, "b": 6.45, "c": 6.453, "beta": 90.48}, "sites": [["Cs", "1a", 0, 0, 0], ["Rb", "1b", 0.0158, 0.5, 0.498], ["I", "1a", 0.4879, 0, 0.4848], ["I", "1b", 0.5262, 0.5, 0.9834], ["O", "1a", 0.087, 0, 0.5164], ["O", "1b", 0.9277, 0.5, 0.0201], ["O", "2c", 0.4901, 0.2841, 0.7998], ["O", "2c", 0.5222, 0.22, 0.3059]]}}, "notes_on_the_results": {"notes": ["The relaxed crystal is itself among the listed phases, one from OQMD.", "No moments survive from a start with parallel spins.", "The band gap is direct, at the zone-boundary point k = (0.5, 0, 0). Here k is in the reciprocal axes of the conventional cell."]}, "run_times": {"relaxation_and_ground_state": ["The learned potential PET-MAD, first guess at the structure, which DFT may not use (10 atoms): 11 s on 4 vCPUs (Intel Xeon).", "Our DFT code, r²SCAN single point, 3 runs (10 atoms): from 10 s (36 k-points) to 48 s (200 k-points) on 4 vCPUs (Intel Xeon), summing to 85 s.", "Our DFT code, r²SCAN relaxation (10 atoms, 48 k-points, 6 steps): 17 s on 4 vCPUs (AMD EPYC).", "Our DFT code, r²SCAN single point with band energies (10 atoms, 48 k-points, bands at 120 k-points): 8 s on 16 vCPUs (AMD EPYC).", "Our DFT code, r²SCAN single point with band energies (10 atoms, 48 k-points, bands at 28 k-points): 13 s on 4 vCPUs (AMD EPYC).", "Our DFT code, r²SCAN+SOC single point with band energies (10 atoms, 36 k-points, bands at 11 k-points): 8 s on 16 vCPUs (AMD EPYC).", "Together these used 13 vCPU-minutes."]}}